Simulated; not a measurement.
{"formula": "La3Rh4As4", "space_group": "Immm", "property": "optical response and colour of a metal", "method": {"name": "r²SCAN", "program": "dft", "known_error": "In our tests on 21 metals, its reflectance near 633 nm missed the measured one by 4 percentage points in the median, but by 19 to 28 in copper, TiN and AuAl₂, and in an earlier test by 38 in VN."}, "notes": ["The spectrum is that of independent particles, without local fields or spin–orbit coupling. The free electrons' damping isn't calculated, but taken as 0.1 eV. The transitions between bands are smeared by 0.1 eV, and their lifetimes, which would smooth peaks and dips, are left out.", "A reflectance is a flat surface's at normal incidence, and the colour is that of its mirror reflection in daylight. They and ε are means over polarisations. The film is free-standing and has that mean ε, and the sunlight is AM1.5G. The sphere is far smaller than the wavelength, and a value for a range is a mean over photon energy.", "r²SCAN misplaces the f levels of La, so the transitions from or to them are unreliable.", "The lowest plasmon is taken as the first energy at which ε₁ rises through zero with an ε₂ under 2, or under 5 if that zero is sharp. The strongest peak of energy loss can lie far higher. Over 8 eV ε₁ often grazes zero, so the plasmon can be many eV wide, and another zero could have counted. Its energy hasn't been tested against measurement."], "values": {"unscreened_plasma_energy_of_free_electrons_eV": 2.27, "least_unscreened_plasma_energy_over_polarisations_eV": 2.18, "polarisation_of_plasmon_and_onset": "none, as they are those of the mean ε", "lowest_plasmon_eV": 14.39, "interband_onset_eV": null, "reflectance_percent": {"450 nm": 45, "550 nm": 45, "633 nm": 48, "650 nm": 48}, "permittivity_at_633_nm": {"ε1": 6.0, "ε2": 19}, "interband_ε2": {"0.5 eV": 34, "0.75 eV": 24, "1 eV": 22, "1.25 eV": 18, "1.5 eV": 17, "2 eV": 18, "3 eV": 15, "5 eV": 9.3}, "colour_CIELAB": {"L*": 74, "a*": 1, "b*": 1, "C*": 2}, "sunlight_absorbed_by_an_opaque_piece_percent": 52, "daylight_through_a_10_nm_film_percent": 27, "width_of_hyperbolic_range_eV": 0.0, "absorption_of_a_small_sphere_in_water_um2_per_um3": {"400 to 700 nm": 13, "700 to 1350 nm": 5.1}, "mean_interband_ε2_from_800_to_2500_nm": 22}, "structure": {"cell": {"a": 4.121, "b": 4.248, "c": 25.448}, "sites": [["La", "2a", 0, 0, 0], ["La", "4j", 0.5, 0, 0.3538], ["Rh", "4i", 0, 0, 0.2485], ["Rh", "4j", 0.5, 0, 0.0981], ["As", "4i", 0, 0, 0.4483], ["As", "4j", 0.5, 0, 0.1943]], "relaxed_in": "r²SCAN", "starting_structure": "a calculated one from the Open Quantum Materials Database"}, "ground_state": {"method": "r²SCAN", "program": "dft", "energy_above_hull_meV_per_atom": 12, "magnetic_order": "none"}, "notes_on_the_results": {"notes": ["The free electrons' plasma energy is 2.27 eV (2.2 along a, 2.4 along b and 2.2 along c). The mean ε₁ first rises through zero at 0.42 eV, but with an ε₂ of 43 that is too damped to count as a plasmon. The lowest zero that is sharp, or has little loss, is the plasmon at 14.39 eV.", "The mean ε₂ of the transitions between bands is already over 1 at 0.3 eV, the lowest energy that is looked at, so no onset is given. A clear window, in which it stays under 1 just above the plasmon, is looked for only where the plasmon lies under 5 eV.", "At 633 nm, by axis, ε is 6.7 + 13i along a, 6.3 + 18i along b and 5.0 + 26i along c. Depending on the polarisation, it reflects 41% along a, 47% along b and 55% along c, a contrast of 14 points.", "The absorption of a small sphere of it in water has no strong, clear peak between 0.5 and 5 eV, but rises to 44 μm² per μm³ by 5 eV. The sphere's plasmon needs ε₁ near −3.5 and a small ε₂.", "From 5.24 eV to 7.06 eV, ε₁ is negative for one polarisation and positive for another, and that is the widest of several such stretches. But to count as hyperbolic it has to be larger in size than ε₂ in both, and no such range is 0.05 eV wide. Within that stretch it comes nearest at 5.64 eV, where ε is 0.96 + 7.5i along a, 0.49 + 8.5i along b and −0.92 + 8.6i along c."]}, "run_times": {"this_property": ["r²SCAN single point with independent-particle optics (11 atoms, 288 k-points, 202 bands, k·p interpolation between the k-points): 3.4 min on 4 vCPUs (AMD EPYC)."]}}